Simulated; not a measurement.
{"material": "amorphous SiO₂/largely crystalline HfO₂ with an oxide layer of Tl", "family": "dipole layers between amorphous silica and largely crystalline hafnia", "design": {"dopant": "Tl", "codopant": null, "share": 50}, "added_cations_1e14_per_cm2": {"Tl": 7.26}, "method": "Learned potentials made this structure. NEP89 quenched the two films, and PET-MAD relaxed them, and then, with every mass set to 25 u, melted the middle of the stack at 5000 K, held it at 3200 K for 4.5 ps, cooled it to 1400 K in 9 ps and then to 100 K, and relaxed it. r²SCAN at 500 eV (PAW, Γ point, dipole correction) then relaxed it for up to 12 steps, towards 0.12 eV/Å. Atoms tagged 0 stayed where the potentials put them, and those tagged 2 moved as one body. The undoped stacks' and crystalline oxides' values were calculated beforehand in the DFT code, with the same PAW files. A threshold shift is the vacuum step of a blank, which is the same stack with a layer of HfO₂, less this stack's.", "check_against_measurements": "This method missed its check: for six elements, differences between mean shifts were 0.32 V off, where 0.25 was allowed and predicting no change gives 0.44. That supports a large change's direction, and not its size. The other quantities are unchecked. No measured shift was compared for Tl.", "limits": "There is no silicon channel, gate metal or fixed charge, and the layer was put at the interface by hand. The potentials have no explicit long-range electrostatics. PET-MAD's energies favour large dipoles more than r²SCAN's do, so it probably exaggerates differences between layers. The slab's free faces can set its gap. The melt's height is fixed by an assumed volume for each oxide, which the added thickness mostly repeats.", "note": "This is one small glass. Its step scatters from glass to glass by 0.6 to 1.2 V, depending on the layer, so only the mean of many is a prediction. A state's shares are as the DFT code divides it among the atoms, and another division would give other shares.", "zero_of_the_shifts": "The blank only adds HfO₂ to HfO₂, which should shift nothing, yet its vacuum step lies 0.26 ± 0.05 V from that of the stack with no layer, for an unknown cause. So the zero of these shifts is unsure by about that much, and those from the blank were mostly more negative than the measured ones.", "threshold_shift_of_all_cells_V": {"mean": -1.111, "standard_error": 0.082, "cells": 122, "mean_from_the_stack_with_no_layer": -0.859}, "r2SCAN": {"vacuum_step_hafnia_less_silica_eV": 0.514, "slab_gap_eV": 3.34, "highest_filled_state_shares": {"O": 0.93, "Si": 0.0, "Hf": 0.04, "Tl": 0.02}, "lowest_empty_state_shares": {"O": 0.3, "Si": 0.01, "Hf": 0.04, "Tl": 0.64}, "threshold_shift_V": -2.438, "largest_force_left_eV_per_angstrom": 0.078, "dopants": {"Tl": {"effective_coordination_number": 2.8, "oxygen_bond_angstrom": 2.547, "share_of_its_oxygens_on_Si": 0.47, "share_of_its_oxygens_on_Hf": 0.58}}, "Si_O_Si_bridges": 46, "oxygens_on_one_Si": 4, "O_O_bonds": 0}, "structure_from_the_learned_potentials": {"cell_angstrom": [10.5, 10.5, 29.0], "elements": "O O O O O Si O Si O O O O Si O Si O Si O Si O O O O Si O Si Si Si O Si O O O Si O Si Si O Si Si O O Si O O Si O Si O O O O O O O Si Si O O O O Si O O O O O O Si O O Si O O O O Hf O Hf Hf Hf Hf O O O O O O O Hf O O O O O O Hf O Hf Hf O O O O O O Hf O O O O Hf O Hf O O O Hf O Hf O O O O Hf O O O O O Hf Hf Hf O O Hf Hf O O Hf O Hf Hf Hf Tl O Tl Tl O Tl Tl Tl Tl O O Tl", "tags": "111010001010100110011111111010010001111111010010001100111010000001000010112111222221212221211121221211112122112121212222221122122212111112112112111111111111", "positions_angstrom": [[3.875, 2.062, 9.975], [2.573, 7.745, 9.873], [5.722, 5.899, 11.474], [7.817, 4.798, 7.944], [10.457, 3.937, 12.091], [1.522, 1.25, 6.194], [5.402, 3.393, 7.688], [4.64, 0.647, 6.325], [5.909, 10.066, 13.149], [2.52, 8.545, 5.374], [4.104, 4.767, 9.703], [1.077, 5.396, 6.674], [4.283, 0.627, 9.345], [9.558, 6.74, 7.906], [8.636, 4.002, 6.788], [9.557, 0.882, 9.207], [2.914, 7.688, 11.467], [3.071, 0.876, 6.08], [10.462, 2.067, 8.547], [4.115, 8.673, 11.864], [1.662, 8.204, 12.342], [7.684, 6.702, 9.923], [3.926, 0.911, 12.304], [9.679, 5.16, 11.41], [10.342, 1.26, 11.707], [0.086, 8.2, 11.983], [4.891, 10.103, 11.967], [1.106, 8.886, 6.091], [8.156, 5.09, 11.957], [4.436, 5.568, 5.692], [0.708, 10.421, 5.631], [0.667, 2.838, 9.78], [4.964, 9.688, 5.691], [10.241, 6.297, 6.486], [1.336, 2.779, 5.588], [8.413, 7.854, 13.94], [4.358, 5.099, 11.258], [8.024, 0.013, 11.129], [3.606, 2.31, 11.576], [9.53, 0.21, 10.729], [3.217, 6.119, 11.808], [9.62, 4.964, 9.807], [2.011, 4.146, 6.22], [10.325, 9.257, 10.766], [1.316, 8.785, 7.718], [4.153, 4.334, 8.172], [2.094, 2.628, 11.97], [5.995, 3.208, 6.163], [0.04, 7.7, 5.708], [4.352, 5.691, 7.313], [10.281, 6.637, 11.642], [9.756, 8.61, 13.294], [7.597, 3.036, 6.057], [9.241, 5.176, 5.819], [2.94, 10.241, 9.242], [0.619, 2.638, 11.378], [7.243, 6.358, 11.512], [9.753, 3.099, 7.529], [7.494, 7.529, 12.574], [5.626, 4.54, 5.298], [3.855, 8.33, 7.612], [4.02, 8.399, 5.983], [4.667, 7.1, 5.247], [5.421, 1.825, 5.559], [1.115, 1.322, 7.739], [5.315, 10.403, 10.382], [2.792, 3.655, 7.574], [5.012, 0.698, 7.909], [2.661, 8.774, 8.635], [3.067, 4.83, 5.178], [4.416, 3.656, 12.021], [8.626, 5.834, 8.874], [3.914, 0.237, 18.196], [3.936, 2.762, 18.03], [2.225, 2.013, 23.82], [2.454, 8.318, 19.384], [4.064, 9.48, 19.74], [5.687, 0.352, 20.165], [7.475, 8.411, 23.393], [2.223, 5.824, 22.298], [0.475, 8.412, 23.396], [0.475, 3.16, 23.395], [7.475, 6.938, 22.005], [9.381, 0.315, 20.094], [0.474, 9.662, 21.811], [7.956, 8.439, 17.779], [0.475, 1.689, 22.006], [5.726, 7.266, 23.819], [0.475, 4.412, 21.813], [7.404, 4.241, 19.621], [9.223, 9.705, 23.767], [0.578, 2.759, 18.125], [2.121, 6.825, 16.256], [3.737, 5.552, 18.103], [9.224, 2.013, 23.819], [9.192, 3.089, 19.849], [3.975, 8.411, 23.396], [7.474, 1.688, 22.005], [7.692, 10.103, 16.494], [5.724, 5.824, 22.297], [5.711, 3.032, 19.806], [7.668, 5.57, 18.046], [5.722, 5.486, 20.177], [9.183, 8.257, 20.042], [2.224, 7.264, 23.822], [6.025, 0.687, 16.387], [5.724, 0.575, 22.295], [9.224, 7.264, 23.821], [7.719, 8.998, 14.833], [2.114, 5.584, 20.126], [3.972, 4.41, 21.814], [0.504, 9.428, 19.654], [7.474, 9.662, 21.81], [2.005, 6.668, 18.24], [3.973, 9.661, 21.812], [7.453, 2.814, 17.991], [2.222, 9.706, 23.77], [2.224, 0.576, 22.296], [0.475, 6.939, 22.006], [9.225, 0.576, 22.294], [5.724, 2.015, 23.82], [5.724, 4.456, 23.772], [0.654, 0.27, 18.184], [9.21, 5.593, 20.18], [7.474, 3.16, 23.396], [3.975, 1.688, 22.006], [0.321, 8.047, 18.092], [3.974, 6.937, 22.009], [7.472, 4.411, 21.812], [2.222, 4.455, 23.772], [5.685, 1.567, 18.372], [9.225, 5.825, 22.297], [7.458, 9.349, 19.731], [2.27, 3.057, 20.005], [7.492, 0.363, 18.454], [2.271, 1.618, 18.621], [4.034, 4.283, 19.652], [9.224, 4.454, 23.769], [2.227, 0.288, 20.209], [9.34, 1.593, 18.41], [5.725, 9.706, 23.769], [0.461, 4.155, 19.703], [9.194, 6.858, 18.558], [3.975, 3.16, 23.397], [7.647, 1.144, 13.289], [5.703, 8.372, 19.392], [5.821, 7.028, 17.306], [7.525, 4.059, 15.865], [8.833, 6.585, 14.805], [0.952, 9.142, 15.826], [4.391, 9.902, 15.197], [0.31, 5.303, 15.244], [3.682, 5.004, 15.7], [0.29, 5.498, 18.131], [9.107, 0.904, 16.462], [7.345, 9.418, 8.944]]}, "structure_after_r2SCAN": {"cell_angstrom": [10.5, 10.5, 29.0], "elements": "O O O O O Si O Si O O O O Si O Si O Si O Si O O O O Si O Si Si Si O Si O O O Si O Si Si O Si Si O O Si O O Si O Si O O O O O O O Si Si O O O O Si O O O O O O Si O O Si O O O O Hf O Hf Hf Hf Hf O O O O O O O Hf O O O O O O Hf O Hf Hf O O O O O O Hf O O O O Hf O Hf O O O Hf O Hf O O O O Hf O O O O O Hf Hf Hf O O Hf Hf O O Hf O Hf Hf Hf Tl O Tl Tl O Tl Tl Tl Tl O O Tl", "tags": "111010001010100110011111111010010001111111010010001100111010000001000010112111222221212221211121221211112122112121212222221122122212111112112112111111111111", "positions_angstrom": [[3.89, 2.054, 9.971], [2.581, 7.729, 9.855], [5.75, 5.863, 11.464], [7.817, 4.798, 7.944], [10.503, 3.955, 12.062], [1.522, 1.25, 6.194], [5.402, 3.393, 7.688], [4.64, 0.647, 6.325], [5.939, 10.044, 13.146], [2.52, 8.545, 5.374], [4.118, 4.753, 9.7], [1.077, 5.396, 6.674], [4.299, 0.617, 9.356], [9.558, 6.74, 7.906], [8.636, 4.002, 6.788], [9.547, 0.892, 9.189], [2.943, 7.674, 11.45], [3.071, 0.876, 6.08], [10.462, 2.067, 8.547], [4.166, 8.642, 11.807], [1.701, 8.211, 12.32], [7.688, 6.696, 9.919], [3.942, 0.877, 12.285], [9.716, 5.178, 11.393], [10.328, 1.266, 11.678], [0.133, 8.217, 11.926], [4.926, 10.077, 11.97], [1.106, 8.886, 6.091], [8.199, 5.102, 11.949], [4.436, 5.568, 5.692], [0.708, 10.421, 5.631], [0.683, 2.836, 9.767], [4.964, 9.688, 5.691], [10.241, 6.297, 6.486], [1.336, 2.779, 5.588], [8.472, 7.884, 13.896], [4.379, 5.078, 11.26], [8.053, -0.07, 11.081], [3.621, 2.281, 11.578], [9.555, 0.188, 10.699], [3.235, 6.103, 11.783], [9.62, 4.953, 9.791], [2.011, 4.146, 6.22], [10.41, 9.271, 10.691], [1.316, 8.785, 7.718], [4.153, 4.334, 8.172], [2.103, 2.581, 11.957], [5.995, 3.208, 6.163], [0.04, 7.7, 5.708], [4.352, 5.691, 7.313], [10.326, 6.658, 11.568], [9.755, 8.676, 13.178], [7.597, 3.036, 6.057], [9.241, 5.176, 5.819], [2.951, 10.239, 9.234], [0.628, 2.634, 11.367], [7.263, 6.354, 11.519], [9.753, 3.099, 7.529], [7.5, 7.534, 12.563], [5.626, 4.54, 5.298], [3.855, 8.33, 7.612], [4.02, 8.399, 5.983], [4.667, 7.1, 5.247], [5.421, 1.825, 5.559], [1.115, 1.322, 7.739], [5.341, 10.396, 10.375], [2.792, 3.655, 7.574], [5.012, 0.698, 7.909], [2.661, 8.774, 8.635], [3.067, 4.83, 5.178], [4.425, 3.634, 12.013], [8.626, 5.834, 8.874], [3.883, 0.196, 18.155], [3.904, 2.737, 18.015], [2.193, 1.972, 23.795], [2.435, 8.286, 19.348], [4.032, 9.452, 19.722], [5.647, 0.322, 20.135], [7.442, 8.37, 23.368], [2.191, 5.783, 22.273], [0.442, 8.371, 23.371], [0.443, 3.119, 23.37], [7.443, 6.896, 21.98], [9.346, 0.273, 20.06], [0.442, 9.621, 21.786], [7.952, 8.432, 17.748], [0.443, 1.648, 21.98], [5.693, 7.225, 23.794], [0.443, 4.371, 21.788], [7.365, 4.223, 19.6], [9.19, 9.664, 23.741], [0.546, 2.73, 18.105], [2.099, 6.783, 16.235], [3.712, 5.514, 18.073], [9.191, 1.972, 23.794], [9.153, 3.054, 19.81], [3.943, 8.369, 23.371], [7.441, 1.647, 21.98], [7.66, 10.091, 16.484], [5.692, 5.783, 22.272], [5.682, 2.996, 19.791], [7.631, 5.561, 18.009], [5.688, 5.453, 20.136], [9.145, 8.219, 20.033], [2.192, 7.223, 23.796], [5.996, 0.679, 16.359], [5.691, 0.534, 22.27], [9.192, 7.223, 23.796], [7.791, 9.028, 14.795], [2.076, 5.548, 20.086], [3.94, 4.369, 21.789], [0.475, 9.395, 19.639], [7.442, 9.62, 21.784], [1.98, 6.636, 18.229], [3.94, 9.619, 21.787], [7.407, 2.805, 17.962], [2.19, 9.664, 23.744], [2.191, 0.534, 22.271], [0.442, 6.898, 21.981], [9.192, 0.535, 22.269], [5.692, 1.974, 23.795], [5.691, 4.415, 23.746], [0.629, 0.233, 18.163], [9.179, 5.552, 20.149], [7.442, 3.119, 23.371], [3.942, 1.647, 21.981], [0.292, 8.011, 18.078], [3.942, 6.896, 21.984], [7.44, 4.37, 21.787], [2.189, 4.414, 23.747], [5.646, 1.539, 18.364], [9.192, 5.784, 22.271], [7.431, 9.324, 19.712], [2.232, 3.018, 19.99], [7.454, 0.347, 18.435], [2.238, 1.592, 18.608], [4.003, 4.247, 19.632], [9.192, 4.413, 23.744], [2.202, 0.25, 20.179], [9.31, 1.562, 18.396], [5.692, 9.665, 23.743], [0.426, 4.122, 19.68], [9.162, 6.834, 18.544], [3.942, 3.119, 23.372], [7.725, 1.06, 13.349], [5.675, 8.354, 19.356], [5.779, 7.042, 17.285], [7.472, 4.046, 15.889], [8.966, 6.625, 14.718], [0.874, 9.103, 15.846], [4.283, 10.036, 15.24], [0.305, 5.181, 15.338], [3.686, 5.005, 15.7], [0.258, 5.466, 18.094], [9.073, 0.88, 16.44], [7.342, 9.406, 8.962]]}, "run_times": ["melt and quench of 2 cells with the learned potential PET-MAD, 64 runs (156 atoms): 1,839 to 5,260 s each on 4 vCPUs (AMD EPYC, Intel Xeon).", "r²SCAN relaxation, 122 runs (156 atoms): 89 to 1,435 s each on 16 vCPUs (AMD EPYC, Intel Xeon).", "HSE06 single point, 4 runs (156 atoms): 441 to 870 s each on 16 vCPUs (AMD EPYC, Intel Xeon)."]}